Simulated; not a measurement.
{"material": "amorphous SiO₂/largely crystalline HfO₂ with an oxide layer of 75% Ta and 25% Ba", "family": "dipole layers between amorphous silica and largely crystalline hafnia", "design": {"dopant": "Ta", "codopant": "Ba", "share": 25}, "added_cations_1e14_per_cm2": {"Ba": 1.81, "Ta": 5.44}, "method": "Learned potentials made this structure. NEP89 quenched the two films, and PET-MAD relaxed them, and then, with every mass set to 25 u, melted the middle of the stack at 5000 K, held it at 3200 K for 4.5 ps, cooled it to 1400 K in 9 ps and then to 100 K, and relaxed it. r²SCAN at 500 eV (PAW, Γ point, dipole correction) then relaxed it for up to 12 steps, towards 0.12 eV/Å. Atoms tagged 0 stayed where the potentials put them, and those tagged 2 moved as one body. The undoped stacks' and crystalline oxides' values were calculated beforehand in the DFT code, with the same PAW files. A threshold shift is the vacuum step of a blank, which is the same stack with a layer of HfO₂, less this stack's.", "check_against_measurements": "This method missed its check: for six elements, differences between mean shifts were 0.32 V off, where 0.25 was allowed and predicting no change gives 0.44. That supports a large change's direction, and not its size. The other quantities are unchecked. No measured shift was compared for Ba.", "limits": "There is no silicon channel, gate metal or fixed charge, and the layer was put at the interface by hand. The potentials have no explicit long-range electrostatics. PET-MAD's energies favour large dipoles more than r²SCAN's do, so it probably exaggerates differences between layers. The slab's free faces can set its gap. The melt's height is fixed by an assumed volume for each oxide, which the added thickness mostly repeats.", "note": "This is one small glass. Its step scatters from glass to glass by 0.6 to 1.2 V, depending on the layer, so only the mean of many is a prediction. A state's shares are as the DFT code divides it among the atoms, and another division would give other shares.", "zero_of_the_shifts": "The blank only adds HfO₂ to HfO₂, which should shift nothing, yet its vacuum step lies 0.26 ± 0.05 V from that of the stack with no layer, for an unknown cause. So the zero of these shifts is unsure by about that much, and those from the blank were mostly more negative than the measured ones.", "threshold_shift_of_all_cells_V": {"mean": -0.51, "standard_error": 0.082, "cells": 127, "mean_from_the_stack_with_no_layer": -0.246}, "r2SCAN": {"vacuum_step_hafnia_less_silica_eV": -0.769, "slab_gap_eV": 4.136, "highest_filled_state_shares": {"O": 0.95, "Si": 0.0, "Hf": 0.02, "Ta": 0.02, "Ba": 0.0}, "lowest_empty_state_shares": {"O": 0.35, "Si": 0.01, "Hf": 0.05, "Ta": 0.59, "Ba": 0.0}, "threshold_shift_V": 0.021, "largest_force_left_eV_per_angstrom": 0.304, "dopants": {"Ba": {"effective_coordination_number": 5.83, "oxygen_bond_angstrom": 2.714, "share_of_its_oxygens_on_Si": 0.21, "share_of_its_oxygens_on_Hf": 0.43}, "Ta": {"effective_coordination_number": 5.31, "oxygen_bond_angstrom": 1.955, "share_of_its_oxygens_on_Si": 0.25, "share_of_its_oxygens_on_Hf": 0.61}}, "Si_O_Si_bridges": 44, "oxygens_on_one_Si": 8, "O_O_bonds": 0}, "structure_from_the_learned_potentials": {"cell_angstrom": [10.5, 10.5, 30.0], "elements": "O Si Si O Si Si O O O O O O O O Si Si O Si O O Si O Si O O O O O O O O O Si Si Si Si O Si O O O O O O O O O Si Si Si O O Si O Si Si Si O O Si O Si O O O O O O O O Si O O O O Hf O Hf Hf O O Hf O O Hf O O O O O O O O O Hf O O O O Hf Hf O Hf Hf Hf O O Hf O Hf O O Hf Hf Hf O Hf O Hf Hf O Hf O O O O O O O O O O O O Hf O O Hf O O Hf Hf O O O Ta O O O O Ta O Ta O Ba Ba O O O O O O O Ta Ta O O Ta O", "tags": "0011110101001001111010101000011110000011100111111000010001011110000010012121122121112112222211121212122112222122222112121111111221211112222112121111111111111111111111111", "positions_angstrom": [[3.792, 8.636, 7.878], [7.759, 6.128, 6.146], [9.78, 1.413, 9.781], [5.654, 9.207, 12.462], [0.043, 8.801, 9.2], [2.136, 9.353, 11.349], [2.529, 9.743, 5.949], [3.978, 5.02, 10.043], [0.84, 8.974, 7.753], [9.626, 7.413, 9.243], [9.82, 1.981, 8.281], [0.315, 0.647, 6.261], [1.091, 8.51, 10.417], [5.934, 2.507, 5.855], [5.158, 8.145, 8.62], [6.072, 0.276, 12.247], [7.287, 4.185, 11.955], [3.184, 1.158, 9.336], [5.033, 1.138, 13.133], [5.305, 6.587, 8.237], [0.937, 0.375, 13.822], [7.894, 6.068, 7.756], [3.507, 3.862, 11.09], [7.062, 10.428, 5.809], [6.392, 3.143, 9.766], [6.581, 5.103, 5.697], [7.075, 1.338, 8.007], [5.059, 8.904, 5.572], [7.426, 7.683, 5.736], [5.128, 8.309, 10.18], [3.209, 8.315, 11.937], [6.112, 0.677, 10.639], [7.746, 3.613, 10.542], [0.003, 4.905, 6.284], [1.467, 10.311, 7.034], [2.9, 5.617, 6.078], [6.392, 8.9, 7.877], [5.436, 4.038, 6.163], [1.981, 4.029, 11.675], [8.064, 9.282, 17.211], [8.556, 2.18, 10.529], [0.161, 3.307, 6.131], [8.515, 2.015, 5.958], [4.486, 3.874, 12.377], [1.207, 9.746, 12.648], [0.496, 1.973, 10.725], [3.232, 2.505, 10.227], [8.274, 10.36, 14.207], [6.08, 1.607, 9.284], [7.073, 1.446, 6.389], [10.377, 5.223, 7.883], [4.625, 1.343, 8.587], [3.629, 8.592, 6.243], [8.686, 4.838, 9.902], [6.535, 8.962, 6.238], [9.963, 1.967, 6.661], [4.356, 5.309, 8.502], [1.467, 1.739, 13.099], [9.2, 5.596, 5.563], [0.908, 2.851, 12.035], [2.874, 10.49, 10.457], [4.8, 8.049, 11.745], [9.819, 10.248, 9.638], [1.372, 5.433, 5.61], [4.016, 4.548, 5.491], [2.956, 5.472, 7.704], [5.168, 4.098, 7.778], [2.117, 0.875, 8.108], [9.847, 0.363, 14.164], [3.246, 7.139, 5.671], [9.157, 5.873, 8.736], [7.607, 0.346, 12.8], [4.329, 7.407, 24.509], [6.096, 8.963, 18.696], [0.832, 10.221, 24.464], [4.259, 2.383, 18.284], [6.392, 1.121, 18.226], [0.831, 3.601, 22.974], [4.332, 8.853, 22.987], [9.725, 6.707, 18.518], [6.083, 5.016, 22.492], [2.691, 5.238, 20.242], [7.388, 6.623, 17.217], [10.143, 4.269, 18.756], [4.33, 3.6, 22.976], [4.211, 9.936, 16.851], [1.29, 6.096, 14.252], [6.083, 10.266, 22.502], [0.83, 4.966, 24.449], [7.828, 10.22, 24.463], [7.833, 4.968, 24.449], [2.581, 5.015, 22.493], [7.886, 3.702, 20.598], [2.255, 6.41, 18.632], [2.641, 10.423, 20.464], [7.828, 2.163, 24.505], [9.074, 6.252, 15.398], [7.828, 7.407, 24.507], [2.106, 1.293, 17.975], [6.08, 6.263, 24.079], [8.02, 7.98, 18.872], [4.329, 2.161, 24.507], [0.831, 8.854, 22.989], [0.862, 2.671, 19.119], [4.493, 2.613, 14.38], [2.581, 2.486, 22.692], [9.581, 7.74, 22.697], [7.831, 8.854, 22.988], [9.579, 10.266, 22.507], [5.976, 5.004, 20.39], [6.08, 7.74, 22.696], [2.58, 10.267, 22.504], [9.58, 6.261, 24.079], [9.579, 1.019, 24.088], [2.58, 6.262, 24.079], [4.55, 6.192, 19.824], [9.688, 5.365, 20.365], [0.831, 2.163, 24.503], [9.555, 0.098, 20.403], [6.08, 1.015, 24.086], [0.821, 6.445, 20.64], [0.976, 7.902, 19.059], [0.943, 9.113, 20.877], [4.476, 2.185, 16.346], [0.922, 1.146, 20.465], [4.293, 1.038, 19.822], [9.475, 1.69, 18.914], [9.58, 2.488, 22.693], [4.335, 10.219, 24.461], [5.116, 6.555, 12.214], [4.332, 4.966, 24.449], [4.328, 9.235, 20.954], [5.83, 3.552, 18.921], [8.02, 3.591, 17.514], [5.988, 10.239, 20.286], [9.581, 5.015, 22.491], [6.079, 2.487, 22.692], [7.829, 3.602, 22.974], [2.581, 7.741, 22.697], [7.645, 1.044, 20.465], [9.14, 5.226, 17.13], [2.58, 1.017, 24.086], [7.78, 9.039, 20.767], [0.831, 7.407, 24.508], [7.322, 0.494, 15.386], [2.372, 10.146, 16.962], [1.829, 0.209, 15.155], [7.734, 6.249, 20.105], [0.137, 4.16, 16.149], [6.074, 3.702, 14.379], [7.653, 2.504, 19.002], [8.323, 8.733, 14.321], [7.363, 7.17, 15.228], [1.328, 8.614, 16.955], [10.011, 7.159, 12.85], [4.342, 7.074, 17.332], [2.554, 9.289, 18.871], [6.031, 8.554, 15.751], [2.75, 3.625, 14.669], [9.717, 9.174, 19.062], [4.288, 3.941, 20.968], [0.889, 3.838, 20.831], [7.616, 6.369, 13.339], [6.457, 10.048, 16.843], [6.132, 5.183, 13.168], [2.726, 3.654, 18.831], [5.794, 6.121, 14.937], [1.054, 4.359, 14.553], [10.442, 3.742, 13.02]]}, "structure_after_r2SCAN": {"cell_angstrom": [10.5, 10.5, 30.0], "elements": "O Si Si O Si Si O O O O O O O O Si Si O Si O O Si O Si O O O O O O O O O Si Si Si Si O Si O O O O O O O O O Si Si Si O O Si O Si Si Si O O Si O Si O O O O O O O O Si O O O O Hf O Hf Hf O O Hf O O Hf O O O O O O O O O Hf O O O O Hf Hf O Hf Hf Hf O O Hf O Hf O O Hf Hf Hf O Hf O Hf Hf O Hf O O O O O O O O O O O O Hf O O Hf O O Hf Hf O O O Ta O O O O Ta O Ta O Ba Ba O O O O O O O Ta Ta O O Ta O", "tags": "0011110101001001111010101000011110000011100111111000010001011110000010012121122121112112222211121212122112222122222112121111111221211112222112121111111111111111111111111", "positions_angstrom": [[3.792, 8.636, 7.878], [7.759, 6.128, 6.146], [9.813, 1.389, 9.764], [5.79, 9.177, 12.391], [0.081, 8.785, 9.206], [2.213, 9.366, 11.299], [2.529, 9.743, 5.949], [4.006, 5.036, 10.036], [0.84, 8.974, 7.753], [9.65, 7.404, 9.258], [9.82, 1.981, 8.281], [0.315, 0.647, 6.261], [1.178, 8.49, 10.376], [5.934, 2.507, 5.855], [5.158, 8.145, 8.62], [6.17, 0.244, 12.163], [7.401, 4.162, 11.951], [3.193, 1.172, 9.319], [5.12, 1.092, 13.036], [5.305, 6.587, 8.237], [1.016, 0.503, 13.684], [7.894, 6.068, 7.756], [3.6, 3.86, 11.072], [7.062, 10.428, 5.809], [6.439, 3.128, 9.768], [6.581, 5.103, 5.697], [7.075, 1.338, 8.007], [5.059, 8.904, 5.572], [7.426, 7.683, 5.736], [5.105, 8.294, 10.171], [3.268, 8.378, 11.985], [6.158, 0.626, 10.561], [7.804, 3.582, 10.543], [0.003, 4.905, 6.284], [1.467, 10.311, 7.034], [2.9, 5.617, 6.078], [6.392, 8.9, 7.877], [5.436, 4.038, 6.163], [2.079, 4.075, 11.664], [8.116, 8.715, 16.54], [8.617, 2.154, 10.537], [0.161, 3.307, 6.131], [8.515, 2.015, 5.958], [4.624, 3.854, 12.303], [1.257, 9.915, 12.492], [0.586, 1.982, 10.608], [3.254, 2.514, 10.219], [8.444, 10.344, 13.997], [6.086, 1.608, 9.271], [7.073, 1.446, 6.389], [10.377, 5.223, 7.883], [4.625, 1.343, 8.587], [3.629, 8.592, 6.243], [8.714, 4.811, 9.872], [6.535, 8.962, 6.238], [9.963, 1.967, 6.661], [4.356, 5.309, 8.502], [1.482, 1.944, 13.054], [9.2, 5.596, 5.563], [0.91, 2.937, 11.871], [2.957, 10.478, 10.402], [4.85, 8.047, 11.751], [9.861, 10.23, 9.647], [1.372, 5.433, 5.61], [4.016, 4.548, 5.491], [2.956, 5.472, 7.704], [5.168, 4.098, 7.778], [2.117, 0.875, 8.108], [9.95, 0.492, 14.041], [3.246, 7.139, 5.671], [9.157, 5.873, 8.736], [7.718, 0.385, 12.644], [4.548, 7.188, 24.01], [6.33, 8.794, 18.242], [1.051, 10.002, 23.965], [4.487, 2.368, 18.158], [6.645, 0.896, 17.897], [1.05, 3.382, 22.475], [4.551, 8.634, 22.488], [9.917, 6.474, 18.087], [6.302, 4.797, 21.993], [2.855, 5.071, 19.766], [7.516, 6.311, 16.928], [10.241, 4.012, 18.337], [4.55, 3.381, 22.477], [4.434, 9.805, 16.478], [1.519, 6.078, 13.983], [6.302, 10.047, 22.003], [1.05, 4.748, 23.95], [8.048, 10.001, 23.964], [8.052, 4.748, 23.95], [2.8, 4.796, 21.994], [8.126, 3.51, 20.145], [2.396, 6.179, 18.123], [2.838, 10.217, 19.965], [8.048, 1.944, 24.006], [9.302, 6.244, 15.113], [8.048, 7.188, 24.008], [2.296, 0.977, 17.805], [6.299, 6.044, 23.58], [8.217, 7.745, 18.421], [4.548, 1.942, 24.008], [1.05, 8.635, 22.49], [1.018, 2.449, 18.732], [4.669, 2.573, 14.303], [2.801, 2.267, 22.192], [9.8, 7.521, 22.198], [8.05, 8.635, 22.489], [9.799, 10.048, 22.008], [6.207, 4.87, 19.917], [6.299, 7.521, 22.197], [2.799, 10.048, 22.005], [9.799, 6.042, 23.58], [9.798, 0.8, 23.589], [2.8, 6.043, 23.58], [4.718, 6.001, 19.391], [9.892, 5.168, 19.918], [1.05, 1.944, 24.004], [9.768, -0.129, 19.923], [6.299, 0.796, 23.587], [1.04, 6.264, 20.176], [1.15, 7.69, 18.565], [1.118, 8.919, 20.348], [4.622, 2.059, 16.227], [1.085, 0.966, 20.112], [4.521, 0.878, 19.498], [9.704, 1.421, 18.425], [9.799, 2.269, 22.194], [4.554, 10.0, 23.962], [5.119, 6.543, 12.195], [4.551, 4.747, 23.95], [4.554, 9.045, 20.456], [6.156, 3.448, 18.453], [8.251, 3.272, 16.973], [6.228, 10.086, 19.85], [9.801, 4.796, 21.992], [6.298, 2.268, 22.194], [8.049, 3.383, 22.475], [2.8, 7.522, 22.198], [7.911, 0.864, 20.066], [9.302, 4.995, 16.701], [2.8, 0.798, 23.588], [7.999, 8.836, 20.288], [1.05, 7.188, 24.009], [7.513, 0.401, 15.226], [2.588, 9.985, 16.62], [1.974, 0.282, 14.95], [7.941, 6.072, 19.702], [0.349, 4.057, 15.756], [6.226, 3.662, 14.31], [7.92, 2.304, 18.541], [8.562, 8.731, 13.974], [7.594, 7.198, 15.053], [1.531, 8.476, 16.491], [10.102, 7.02, 12.628], [4.451, 6.882, 16.868], [2.818, 8.988, 18.428], [6.062, 8.514, 15.199], [3.041, 3.713, 14.573], [9.874, 8.98, 18.502], [4.504, 3.665, 20.393], [1.075, 3.668, 20.368], [7.675, 6.431, 13.166], [6.519, 9.816, 16.465], [6.206, 5.183, 13.114], [2.822, 3.486, 18.384], [5.98, 6.064, 14.831], [1.325, 4.334, 14.219], [10.442, 3.895, 12.744]]}, "run_times": ["melt and quench of 2 cells with the learned potential PET-MAD, 64 runs (169 atoms): 2,035 to 5,130 s each on 4 vCPUs (AMD EPYC, Intel Xeon).", "r²SCAN relaxation, 128 runs (169 atoms): 124 to 1,449 s each on 16 vCPUs (AMD EPYC, Intel Xeon).", "HSE06 single point, 4 runs (169 atoms): 440 to 736 s each on 16 vCPUs (AMD EPYC, Intel Xeon)."]}